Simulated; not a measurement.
{"reaction": "Cu(hfac) + H2O → Cu(OH) + Hhfac", "what": "Exchange of hfac in (hexafluoroacetylacetonato)copper with H2O, in the gas", "ligands": {"hfac": "hexafluoroacetylacetonato", "OH": "hydroxo"}, "about": "Each species is calculated as one uncharged molecule in vacuum, in its lowest form found, whatever its form in a real solid, liquid or vapour. Molecules are chosen to fill series, and some have never been made.", "series": ["Exchange of hfac in M(hfac) with H2O, in the gas", "Exchange of X in CuX with H2O, in the gas"], "method": {"program": "The DFT code, in Gaussian basis sets, with all electrons and scalar relativity (X2C).", "structures": "Shapes, conformers and spins were searched with the learned potential OrbMol-v2. The lowest few of each spin were then relaxed in PBE0-D3(BJ), which also gave the harmonic vibrations. That used x2c-TZVPPall on C and H, and the energies' basis on other atoms.", "energies": "Single points on those structures, each with a search for lower electronic states, in x2c-TZVPPall (quadruple zeta from K on) with added diffuse functions, and with no counterpoise correction. Open shells are unrestricted, and so is a singlet where that lowers it. Each species has the spin that is lowest in ωB97M-V, which is the main method. ωB97M(2) is a double hybrid. Its second-order term can fail badly for a partly filled d shell, above all in the first row.", "CCSD(T)": "On restricted Hartree–Fock orbitals, in x2c-TZVPPall, plus MP2's change on going to x2c-QZVPPall with added diffuse functions. Hf to Hg instead have cc-pwCVTZ-PP and cc-pwCVQZ-PP, with core potentials. The valence is correlated, with any shells just under it, and the rest is frozen. It isn't extrapolated to a complete basis.", "thermal_terms": "An ideal gas at 1 bar, of rigid rotors with PBE0-D3(BJ)'s unscaled harmonic vibrations. The entropy of modes under about 100 cm⁻¹ is damped by Grimme's formula. Only one conformer counts, so entropies and free energies of floppy molecules are rough. All the methods share these terms, and the spin–orbit shift.", "charges_and_bond_orders": "Intrinsic charges and spin populations come from the DFT code's own form of intrinsic atomic orbitals, and bond orders are Wiberg–Mayer indices in similar orbitals.", "spin_orbit_coupling": "Only degenerate radicals' first-order lowering is counted, from their PBE0 orbitals, or for a free atom from the DFT code's built-in PBE atom."}, "check_against_measurements": "This reaction counts as unchecked, as the check had too few cases like it. On 30 measured exchange enthalpies (nearly all the mean, per ligand, of replacing all of a centre's halides, methyls or hydrides with HF or water), ωB97M-V is off by a mean of 5 kJ/mol (11%), and passes the marks that were set beforehand.", "check_of_the_search": "Of 139 random reactions that were searched again, with 2.5 times the effort and other random starts, 0 of 263 species and 2 of 32 saddles came out over 4 kJ/mol lower. The largest fall in a barrier was 41 kJ/mol (13%). The reaction enthalpies moved by a mean of 0.1 kJ/mol (0.04%). That leaves out 1 whose repeat hadn't ended.", "doubts": ["Some of these results are doubtful; see the notes after them."], "products_less_reactants": {"enthalpy_at_298_K_kJ_per_mol": {"ωB97M-V": 132.4, "PBE0-D3(BJ)": 130.7, "r²SCAN-D4": 133.1, "ωB97M(2)": 139.1, "CCSD(T)": 150.4}, "agreement": "The 5 values agree on its sign. They span 20 kJ/mol, or 15% of ωB97M-V's.", "its_parts_kJ_per_mol": {"ωB97M-V electronic energy": 132.1, "spin–orbit shift": 0.0, "PBE0-D3(BJ) zero-point energy": 3.6, "heating to 298 K": -3.3}, "PBE0-D3(BJ)_entropy_at_298_K_J_per_mol_K": 28, "ωB97M-V_Gibbs_energy_at_1_bar_kJ_per_mol": {"298 K": 124, "500 K": 118, "700 K": 113}, "D3(BJ)_dispersion's_part_of_PBE0's_value_kJ_per_mol": 4.4}, "barrier": {"path": "One step, in the reactant's spin, in which one molecule of the co-reactant binds to the centre, and passes a hydrogen to the leaving ligand's donor atom. No other mechanism was searched, and one may be faster. Any complex of the two reactants isn't calculated here. Where a Lewis acid meets a base such as NH3 or H2O, the barrier from their complex can be higher by 100 kJ/mol or more.", "no_result": "In 48 tries the learned potential OrbMol-v2 found no saddle point that joins these reactants and products. That doesn't show that there is none."}, "species": [{"species": "Cu(hfac)", "name": "(hexafluoroacetylacetonato)copper", "formula": "C5HCuF6O2", "spin": "singlet", "spins_tried": ["singlet", "triplet"], "starts_relaxed": {"by the learned potential": 30, "by DFT, until clearly higher": 4}, "in_PBE0-D3(BJ)": {"bonds_to_the_centre": [{"ligand": "hfac", "count": 1, "binds": "by 2 of its 2 possible donor atoms", "distances_Å": {"Cu–O": [1.897, 1.897]}, "sum_of_those_bonds'_orders": 0.55, "ligand's_intrinsic_charge_e": -0.76}], "angles_degrees": {"O–Cu–O": [110]}, "centre's_charge_e": {"intrinsic": 0.76, "Bader": 0.74}, "dipole_moment_D": 2.57, "highest_filled_level_eV": -7.0, "orbital_gap_eV": 4.3, "zero_point_energy_kJ_per_mol": 176.5, "entropy_at_298_K_J_per_mol_K": 475, "strongest_harmonic_infrared_bands_[cm⁻¹,km/mol]": [[1197, 508], [1225, 279], [1237, 415], [1288, 374], [1522, 434]], "atoms_Å": "Cu 0.000 0.000 0.000; F -2.976 2.127 3.443; C -1.777 1.558 3.316; F -1.729 0.519 4.149; F -0.861 2.445 3.707; C -1.475 1.092 1.879; O -0.338 0.563 1.779; C -2.459 1.305 0.907; C -2.400 0.966 -0.449; C -3.621 1.309 -1.325; F -4.114 0.197 -1.870; F -3.256 2.127 -2.312; F -4.604 1.901 -0.646; O -1.486 0.406 -1.107; H -3.364 1.785 1.241"}}, {"species": "H2O", "name": "water", "formula": "H2O", "smiles": "O", "spin": "singlet"}, {"species": "Cu(OH)", "name": "hydroxocopper", "formula": "HCuO", "spin": "singlet", "spins_tried": ["singlet", "triplet"], "starts_relaxed": {"by the learned potential": 14, "by DFT, until clearly higher": 6}, "in_PBE0-D3(BJ)": {"bonds_to_the_centre": [{"ligand": "OH", "count": 1, "distances_Å": {"Cu–O": 1.763}, "bond_order": 0.73, "relaxed_force_constant_N_per_m": 310, "ligand's_intrinsic_charge_e": -0.61}], "centre's_charge_e": {"intrinsic": 0.61, "Bader": 0.56}, "dipole_moment_D": 3.79, "highest_filled_level_eV": -6.85, "orbital_gap_eV": 4.24, "zero_point_energy_kJ_per_mol": 31.8, "entropy_at_298_K_J_per_mol_K": 245, "strongest_harmonic_infrared_bands_[cm⁻¹,km/mol]": [[634, 40], [802, 72], [3876, 42]], "atoms_Å": "Cu 0.000 0.000 0.000; O -0.950 0.888 -1.190; H -0.386 1.514 -1.651"}}, {"species": "Hhfac", "name": "hexafluoroacetylacetone (enol)", "formula": "C5H2F6O2", "smiles": "O=C(/C=C(\\O)C(F)(F)F)C(F)(F)F", "spin": "singlet"}], "notes_on_the_results": {"doubts": ["CCSD(T) is unsure for Cu(OH), whose T1 diagnostic is 0.041."]}, "run_times": ["search over shapes, conformers and spins, with the learned potential OrbMol-v2, 4 runs (3 to 15 atoms): 13 to 88 s each on 4 vCPUs (AMD EPYC, Intel Xeon).", "PBE0-D3(BJ) relaxations and vibrations, in the DFT code, 2 runs (15 atoms): 81 to 491 s each on 8 vCPUs (AMD EPYC).", "single points in four functionals, with PBE0's charges and bond orders, in the DFT code, 2 runs (15 atoms): 58 to 517 s each on 8 vCPUs (AMD EPYC).", "PBE0-D3(BJ) relaxations and vibrations, in the DFT code, 2 runs (3 atoms): 7 to 84 s each on 4 vCPUs (AMD EPYC).", "single points in four functionals, with PBE0's charges and bond orders, in the DFT code, 2 runs (3 atoms): 13 to 89 s each on 4 vCPUs (AMD EPYC).", "CCSD(T) in a triple-zeta basis, and MP2 in a quadruple-zeta one, in the DFT code (15 atoms): 38 s on one H100.", "CCSD(T) in a triple-zeta basis, and MP2 in a quadruple-zeta one, in the DFT code, 2 runs (3 atoms): 3 to 12 s each on 4 vCPUs (AMD EPYC).", "CCSD(T) in a triple-zeta basis, and MP2 in a quadruple-zeta one, in the DFT code (15 atoms): 618 s on 16 vCPUs (AMD EPYC).", "search for the saddle point, with the learned potential OrbMol-v2 (18 atoms): 619 s on 4 vCPUs (AMD EPYC)."]}